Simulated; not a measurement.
{"material": "Cu(001) on Ti₅Si₃(10−10) (Mn₅Si₃ structure)", "family": "metal films on silicides and a germanide", "design": {"metal": "Cu(001)", "substrate": "Ti5Si3(10-10)"}, "interface": "Cu(001) on Ti₅Si₃(10−10) (Mn₅Si₃ structure)", "metal_structure": "fcc", "model": "A clean film on a clean face, at 0 K. It is strained to a common cell with at least six of its atoms to a layer, and never to a smaller one or a multiple of that, even where the two lattices match, so it usually meets the face at many different sites. The work of adhesion is the work to part them, or twice the metal's surface energy if that is less. The contact angle follows from it by the Young–Dupré equation.", "method": "r²SCAN+rVV10 with PAW at 450 eV, in the DFT code. The learned potential PET-MAD searched for the face's reconstruction and the film's placing, and DFT relaxed the lowest that it found, with the ceramic's lower half held and the film's outer layers rigid. There is no dipole correction. Each material's crystal and surface energy, and an insulator's band edges, were calculated once beforehand, and aren't among this design's timed runs.", "check_against_measurements": {"summary": "No measurement of wetting was found for these crystals, so the values are unchecked. On insulating oxides and halides, the same method's changes were 0.73 J/m² off, against 0.84 for predicting none.", "properties": {}}, "work_of_adhesion_J_per_m2": 3.84, "work_to_part_J_per_m2": 3.84, "work_to_part_before_sides_relax_J_per_m2": 4.13, "work_to_part_by_PET_MAD_J_per_m2": 3.31, "given_back_as_sides_relax_J_per_m2": {"film": 0.21, "ceramic": 0.07}, "contact_angle_degrees": 25, "metal_surface_energy_J_per_m2": 2.02, "ceramic_surface_energy_mean_of_both_faces_J_per_m2": 2.5, "first_layer_above_highest_ceramic_atom_angstrom": 1.66, "first_layer_to_nearest_ceramic_atom": {"Cu–Si": {"least_angstrom": 2.3, "mean_angstrom": 2.44, "film_atoms": 6, "film_atoms_near_the_least": 6, "near_means_within_angstrom": 0.35}, "Cu–Ti": {"least_angstrom": 2.56, "mean_angstrom": 2.67, "film_atoms": 6, "film_atoms_near_the_least": 6, "near_means_within_angstrom": 0.35}}, "in_the_top_angstrom_of_a_cell_of_the_bare_face": "2 Si and 4 Ti", "area_angstrom2": 37.9, "film_principal_strains": [0.0128, -0.0161], "angle_as_laid_between_film_shortest_in_plane_bond_and_face_shortest_repeat_degrees": 0.0, "k_mesh": [5, 4, 1], "crystals": ["Ti₅Si₃ is indexed in P63/mcm, with a = 7.432 Å, c = 5.100 Å, as DFT relaxed it. It started from the Crystallography Open Database's entry 1541130, which PET-MAD relaxed first."], "structure_relaxed_by_PET_MAD": {"cell_angstrom": [[0.0, 5.1, 0.0], [-7.432, 0.0, 0.0], [0.0, 0.0, 29.634]], "elements": ["Si", "Si", "Ti", "Ti", "Ti", "Ti", "Si", "Ti", "Ti", "Si", "Ti", "Ti", "Ti", "Ti", "Si", "Si", "Si", "Si", "Ti", "Ti", "Ti", "Ti", "Si", "Ti", "Ti", "Si", "Ti", "Ti", "Ti", "Ti", "Si", "Si", "Cu", "Cu", "Cu", "Cu", "Cu", "Cu", "Cu", "Cu", "Cu", "Cu", "Cu", "Cu", "Cu", "Cu", "Cu", "Cu", "Cu", "Cu", "Cu", "Cu", "Cu", "Cu", "Cu", "Cu"], "positions_angstrom": [[-5.969, 1.273, 5.5], [-1.464, 3.825, 5.5], [-3.716, 5.099, 5.896], [-3.718, 2.549, 5.88], [-6.492, 3.821, 6.388], [-0.942, 1.277, 6.388], [-4.537, 3.82, 8.013], [-5.578, 1.273, 8.05], [-1.857, 3.827, 8.05], [-2.897, 1.278, 8.013], [-0.925, 1.276, 9.636], [-6.508, 3.825, 9.636], [-3.716, 5.1, 10.157], [-3.716, 2.55, 10.16], [-1.457, 3.825, 10.553], [-5.974, 1.275, 10.553], [-2.264, 1.28, 11.937], [-5.17, 3.831, 11.939], [-0.004, -0.0, 12.328], [0.004, 2.549, 12.328], [-2.788, 3.829, 12.865], [-4.644, 1.282, 12.867], [-0.802, 3.826, 14.475], [-1.902, 1.264, 14.474], [-5.531, 3.816, 14.475], [-6.631, 1.277, 14.475], [-4.707, 1.156, 16.163], [-2.729, 3.705, 16.162], [0.054, 5.125, 16.611], [-0.057, 2.574, 16.611], [-5.139, 3.627, 16.983], [-2.296, 1.075, 16.981], [-11.263, 4.934, 18.52], [-8.83, 4.345, 18.622], [-13.726, 4.42, 18.833], [-11.034, 7.488, 18.515], [-8.572, 6.963, 18.832], [-13.468, 6.904, 18.622], [-12.389, 5.81, 20.557], [-9.954, 5.794, 20.526], [-7.442, 5.718, 20.56], [-12.348, 3.245, 20.523], [-9.914, 3.257, 20.557], [-7.43, 3.168, 20.558], [-11.154, 4.498, 22.353], [-8.676, 4.498, 22.353], [-13.631, 4.498, 22.353], [-11.154, 7.048, 22.353], [-8.676, 7.048, 22.353], [-13.631, 7.048, 22.353], [-12.392, 5.773, 24.134], [-9.915, 5.773, 24.134], [-7.438, 5.773, 24.134], [-12.392, 3.223, 24.134], [-9.915, 3.223, 24.134], [-7.438, 3.223, 24.134]]}, "structure_relaxed_by_DFT": {"cell_angstrom": [[0.0, 5.1, 0.0], [-7.432, 0.0, 0.0], [0.0, 0.0, 29.634]], "elements": ["Si", "Si", "Ti", "Ti", "Ti", "Ti", "Si", "Ti", "Ti", "Si", "Ti", "Ti", "Ti", "Ti", "Si", "Si", "Si", "Si", "Ti", "Ti", "Ti", "Ti", "Si", "Ti", "Ti", "Si", "Ti", "Ti", "Ti", "Ti", "Si", "Si", "Cu", "Cu", "Cu", "Cu", "Cu", "Cu", "Cu", "Cu", "Cu", "Cu", "Cu", "Cu", "Cu", "Cu", "Cu", "Cu", "Cu", "Cu", "Cu", "Cu", "Cu", "Cu", "Cu", "Cu"], "positions_angstrom": [[-5.969, 1.273, 5.5], [-1.464, 3.825, 5.5], [-3.716, 5.099, 5.896], [-3.718, 2.549, 5.88], [-6.492, 3.821, 6.388], [-0.942, 1.277, 6.388], [-4.537, 3.82, 8.013], [-5.578, 1.273, 8.05], [-1.857, 3.827, 8.05], [-2.897, 1.278, 8.013], [-0.925, 1.276, 9.636], [-6.508, 3.825, 9.636], [-3.716, 5.1, 10.157], [-3.716, 2.55, 10.16], [-1.457, 3.825, 10.553], [-5.974, 1.275, 10.553], [-2.264, 1.282, 11.94], [-5.17, 3.834, 11.94], [-0.002, 0.006, 12.326], [0.0, 2.557, 12.325], [-2.788, 3.832, 12.855], [-4.646, 1.283, 12.856], [-0.803, 3.847, 14.464], [-1.882, 1.282, 14.462], [-5.555, 3.832, 14.462], [-6.634, 1.298, 14.465], [-4.698, 1.201, 16.096], [-2.74, 3.751, 16.095], [0.053, 5.162, 16.6], [-0.059, 2.612, 16.6], [-5.137, 3.661, 16.955], [-2.3, 1.111, 16.955], [-11.292, 5.006, 18.465], [-8.864, 4.316, 18.572], [-13.744, 4.387, 18.8], [-11.008, 7.557, 18.465], [-8.558, 6.939, 18.8], [-13.437, 6.865, 18.571], [-12.385, 5.792, 20.518], [-9.948, 5.776, 20.48], [-7.436, 5.703, 20.515], [-12.354, 3.224, 20.48], [-9.917, 3.243, 20.518], [-7.434, 3.153, 20.516], [-11.151, 4.485, 22.294], [-8.673, 4.485, 22.294], [-13.628, 4.485, 22.294], [-11.151, 7.035, 22.294], [-8.673, 7.035, 22.294], [-13.628, 7.035, 22.294], [-12.389, 5.76, 24.074], [-9.912, 5.76, 24.074], [-7.435, 5.76, 24.074], [-12.389, 3.21, 24.074], [-9.912, 3.21, 24.074], [-7.435, 3.21, 24.074]]}, "run_times": ["search of a film's placings with PET-MAD (56 atoms): 61 s on 16 vCPUs (AMD EPYC).", "r²SCAN+rVV10 relaxation of a slab, 5 runs (24 to 56 atoms): 34 to 257 s each on 16 vCPUs (AMD EPYC, Intel Xeon)."]}